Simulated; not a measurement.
{"kind": "the pinning of a ferroelectric domain wall by a point defect", "material": "Hf₀.₅Zr₀.₅O₂ (ordered, in planes that alternate along c)", "phase": "the polar orthorhombic phase (Pca2₁), with its long axis a, its polar and spacer layers of oxygen stacked along b, and its polar axis c. Its non-polar parent is taken as the cubic fluorite", "condition": "on its own relaxed lattice", "wall": "180° wall on (010), with the tetragonal pattern reversed and the polar layers in register, which is locally Pbca", "domains": "B is A under the operation (a,b,−c) about a cation's site of the cubic fluorite. The tetragonal pattern is the oxygen columns' alternating shift along a.", "route": "As the wall moves, the threefold oxygens pass through the cations' plane, into the next tetrahedron along c. A layer that is half switched shears towards the monoclinic phase, and isn't counted as a form of this wall.", "defect": "Nd in place of Hf, with a charge of −1", "site": "at (0, 0, 0) of the non-polar parent's cell", "method": "Plane-wave PAW DFT at 0 K, with no applied field and no zero-point energy, in our DFT code, whose builds are named with the runs below. The main method is r²SCAN+rVV10, on whose forces the structures were relaxed. The periodic cell has 168 sites and two walls, and is 35 Å long. Its vectors are held at the clean cell's, midway through a step. The defect repeats every 7.3 Å along the wall, one to 53 Å², and every energy is for that area. A uniform background balances its charge, with no correction. Its images make a charged sheet, whose field can attract a wall that is more polarisable than a domain. One wall was put at 4 places, 5.0 Å apart. At each, the defect began on its own site, wherever the switching had carried that, and its diffusion wasn't searched. Deep in a domain the defect lies 11.3 Å or more from either wall. Each time DFT relaxed it, the learned potential PET-MAD then relaxed 11 shaken copies, and DFT tried the lowest other forms that it found, and those from the wall's other places, if any. PET-MAD also relaxed up to 10 starts each time with one nearby oxygen moved by about 1 Å. DFT tried up to three low forms from those, and any like forms from the other places, short of a hop, which lowered none of the structures. A wall's stated distance leaves out any slide or lean of under a fifth of a step. At its lowest place, the host's moves and any empty site count from a clean cell whose wall lies only about there, which can shift them by 0.1 Å or more. A climbing elastic band joins each place to the next. It began on the clean wall's path, and on another too where PET-MAD found a lower one from other orders of the moving rows. The values in r²SCAN, PBEsol, LDA and HSE06 are single points on the main method's structures, stretched to each one's own lattice, which tend to agree better than separate relaxations would. Our DFT code's energies are on a shifted 2×2×1 k-mesh, at a cutoff of 540 eV (510 in HSE06). Its search for lower electronic states was on for each of those points, which were closed shells, without spin. Nd's 4f shell is held in the core, as in a 3+ ion.", "numerical_checks": "For 55 cases in AlN, GaN and ZnO, a cell of 1.5 or 2 times the area, with longer columns, changed 54 bindings by 0.012 eV on average (7% of their mean size, and 0.15 eV at most, though some under 0.04 eV rose by half or more), and one by 0.22 eV, or 46% (GaN's N vacancy with a charge of +3, which took another form in the wider cell). But the barrier through the defect, less the clean wall's, fell in 46 of the 47 that have one, on average by about 100% of its mean size, and in nine enough to change its sign. For three defects in PbTiO₃, at 2.25 times the area, those two changes were 27% and 87%. For six at HfO₂'s Pbca wall, at twice the area, they were 7% and 104%, and for a charged vacancy the second changed sign. At another of HfO₂'s (010) walls three bindings fell by 8 to 38%, most for a charged vacancy that had held the wall partway through a step. So barriers, and such bindings, hold only for the cell that is named. Other walls of fluorites, and the niobates, hadn't been compared so. In 16 cases VASP's bindings on the same structures differed by 4% on average. Three times as many shaken copies changed none of 15 defects in AlN, HfO₂ and PbTiO₃ by over 1 meV, but shakes can miss a lower form altogether. Only fluorites can have had such starts, and the method says if they did. ", "series": ["The 180° wall on (010), with the tetragonal pattern reversed and the polar layers in register, which is locally Pbca, moving so that the threefold oxygens pass through the cations' plane, into the next tetrahedron along c, in Hf₀.₅Zr₀.₅O₂ (ordered, in planes that alternate along c), on its own relaxed lattice, with a defect at (0, 0, 0) of the non-polar parent's cell, in a supercell of 168 sites, changing the defect", "The 180° wall on (010), with the tetragonal pattern reversed and the polar layers in register, which is locally Pbca, moving so that the threefold oxygens pass through the cations' plane, into the next tetrahedron along c, with Nd in place of a cation, with a charge of −1, at (0, 0, 0) of the non-polar parent's cell, in a supercell of 168 sites, changing the crystal"], "lab_check": "No measured wall energy, barrier or binding energy was found for HfO₂ or ZrO₂, so these values are unchecked. Of the first twelve 180° walls calculated in Hf₀.₅Zr₀.₅O₂, the main method's lowest is the one that is locally Pbca, which is the one that has been imaged (PMC8814215). That is a weak test, since earlier calculations agree. A preprint's line scans find more La at two of HfO₂'s walls than in the domains (arXiv:2603.15041), and our mark, set beforehand, was that La paired with a vacancy binds by over 0.05 eV at more than half of the walls. It does so at four of the six that were calculated, one of them by only 0.07 eV, and the other two give no binding, since the vacancy hops. That too is weak, as it tests only a sign, and our rule for telling a hop was settled after those runs.", "frame": "The wall lies in the xy plane, with the domain A above it and B below, and a step moves it upwards, so that B grows. From the non-polar parent, A's cations are shifted against its anions towards +x, and B's towards −x, and at a 90° wall both towards +z as well. A row is a line of atoms along x.", "meanings": "The binding energy is how far the lowest of the wall's places lies below the defect deep in the domain that it prefers. It's about zero or negative for a defect that repels the wall. The highest climb is the largest rise from any place to a later one as the wall passes, where steps beyond those calculated are taken to have the clean barrier.", "binding_energy_eV": {"r²SCAN+rVV10": 0.065, "r²SCAN": 0.067, "PBEsol": 0.061, "LDA": 0.057, "HSE06": 0.07}, "energy_deep_in_B_less_that_deep_in_A_eV": {"r²SCAN+rVV10": 0.0, "r²SCAN": 0.0, "PBEsol": 0.0, "LDA": 0.0, "HSE06": 0.0}, "clean_wall's_barrier_eV": {"r²SCAN+rVV10": 0.743, "r²SCAN": 0.774, "PBEsol": 0.729, "LDA": 0.766, "HSE06": 0.849}, "barrier_of_the_step_through_the_defect_upwards_and_downwards_eV": {"r²SCAN+rVV10": [0.846, 0.769], "r²SCAN": [0.898, 0.831], "PBEsol": [0.826, 0.755], "LDA": [0.828, 0.751], "HSE06": [0.974, 0.915]}, "highest_climb_to_pass_the_defect_upwards_and_downwards_eV": {"r²SCAN+rVV10": [0.902, 0.837], "r²SCAN": [0.928, 0.861], "PBEsol": [0.881, 0.821], "LDA": [0.924, 0.867], "HSE06": [1.001, 0.931]}, "agreement": "The methods agree on the sign of the defect's binding energy to the wall, and span 19% of the largest value. The methods agree on the sign of the barrier of the step through the defect, as the mean of its two directions, less the clean wall's, and span 76% of the largest value. The methods agree on the sign of the highest climb to pass the defect, in the harder direction, less the clean wall's barrier, and span 4% of the largest value.", "as_the_wall_passes": {"states": ["defect deep in A", "wall 8.8 Å below the defect", "top of band 1", "wall 3.8 Å below the defect", "top of band 2", "wall 1.2 Å above the defect", "top of band 3", "wall 6.3 Å above the defect", "defect deep in B"], "energies_eV": {"r²SCAN+rVV10": [0.0, -0.007, 0.651, -0.065, 0.781, 0.012, 0.837, 0.006, 0.0], "r²SCAN": [0.0, -0.008, 0.683, -0.067, 0.831, 0.0, 0.861, 0.006, 0.0], "PBEsol": [0.0, -0.006, 0.647, -0.061, 0.766, 0.01, 0.821, 0.005, 0.0], "LDA": [0.0, -0.006, 0.684, -0.057, 0.771, 0.02, 0.867, 0.005, 0.0], "HSE06": [0.0, -0.008, 0.758, -0.07, 0.903, -0.012, 0.931, 0.007, 0.0]}}, "in_r²SCAN+rVV10": {"clean_wall_energy_mJ_per_m2": -31, "single_domain": {"lattice_Å": {"a": 5.251, "b": 5.039, "c": 5.063}, "change_of_polarisation_as_the_wall_passes_by_Berry_phases_µC_per_cm2": 134.4}, "deep_in_A": {"Nd in place of Hf": {"distances_to_the_nearest_counter_ions_Å": [2.21, 2.28, 2.34, 2.36, 2.37, 2.38, 2.43, 3.08], "Bader_charge": 2.21}, "furthest_move_of_a_host_atom": "O, by 0.28 Å"}, "deep_in_B": {"Nd in place of Hf": {"distances_to_the_nearest_counter_ions_Å": [2.21, 2.28, 2.34, 2.36, 2.37, 2.38, 2.43, 3.09], "Bader_charge": 2.21}, "furthest_move_of_a_host_atom": "O, by 0.28 Å"}, "at_the_lowest_of_the_wall's_places": {"Nd in place of Hf": {"distances_to_the_nearest_counter_ions_Å": [2.22, 2.28, 2.33, 2.37, 2.38, 2.38, 2.43, 3.14], "Bader_charge": 2.2}, "furthest_move_of_a_host_atom": "O, by 0.30 Å"}}, "from_the_last_filled_level_to_the_first_empty_one_on_the_k-mesh_deep_in_A_deep_in_B_and_at_the_lowest_place_eV": {"about": "The charged sheet bends the bands across this cell, which can narrow these by 1 eV or more, and in a squat cell its images can widen them. So they're neither the crystal's gap nor a lone defect's level.", "r²SCAN+rVV10": [4.18, 4.18, 4.23], "HSE06": [5.24, 5.25, 5.29], "with_the_walls_and_no_defect": {"r²SCAN+rVV10": 4.6, "HSE06": 5.72}}, "structure_in_r²SCAN+rVV10": {"about": "The atoms within 3.9 Å of the defect at the lowest of the wall's places, in Å from it.", "atoms": ["Nd 0.000 0.000 0.000", "O 0.737 -0.770 -1.945", "O -1.345 -1.432 1.165", "O 0.744 1.987 -0.975", "O 1.308 -1.579 1.180", "O -2.117 0.599 -0.901", "O 1.313 1.241 1.555", "O -1.333 1.345 1.517", "O -1.785 -1.986 -1.649", "O 3.153 0.559 -0.892", "O 0.560 -3.306 -0.874", "Zr 2.539 2.369 0.086", "Zr -2.551 2.365 0.084", "Zr 2.532 -0.262 2.427", "Zr -2.558 -0.258 2.425", "Hf -0.025 -2.587 2.443", "O 0.664 -0.802 3.445", "Hf -0.001 2.704 2.398", "Zr -2.532 -0.269 -2.649", "Hf 0.036 -2.536 -2.686", "Zr 2.596 -0.289 -2.664", "Hf 0.030 2.724 -2.661", "Zr 2.511 -2.886 0.084", "Zr -2.524 -2.882 0.086"]}, "run_times": ["r²SCAN+rVV10 relaxation of the unit cell in our DFT code, with starts or steps proposed by the learned potential PET-MAD, and its Berry phases (12 atoms): 55 s on 8 vCPUs (AMD EPYC).", "r²SCAN+rVV10 relaxations and elastic bands of a clean wall in our DFT code, with starts or steps proposed by the learned potential PET-MAD (84 atoms): 2,424 s on 8 vCPUs (AMD EPYC).", "r²SCAN+rVV10 single points in our DFT code, with a search for lower electronic states (84 atoms): 437 s on 8 vCPUs (AMD EPYC).", "r²SCAN+rVV10 relaxations and elastic bands of the clean wall in the defect's cell, in our DFT code, with starts or steps proposed by the learned potential PET-MAD (168 atoms): 2,375 s on 16 vCPUs (AMD EPYC).", "r²SCAN+rVV10 relaxations of the defect with the wall at one place, in our DFT code, with starts or steps proposed by the learned potential PET-MAD, 6 runs (168 atoms): 192 to 676 s each on 16 vCPUs (AMD EPYC, Intel Xeon).", "r²SCAN+rVV10 relaxations in our DFT code, where the defect's forms at the wall's places differed, from each other's: 5 s on 16 vCPUs (AMD EPYC).", "a search by the learned potential PET-MAD for forms of the defect with one anion moved far, and r²SCAN+rVV10 relaxations in our DFT code of any low ones, 6 runs: 110 to 156 s each on 16 vCPUs (AMD EPYC, Intel Xeon).", "r²SCAN+rVV10 elastic bands of one step of the wall, in our DFT code, with starts or steps proposed by the learned potential PET-MAD, 3 runs (168 atoms): 893 to 1,236 s each on 16 vCPUs (AMD EPYC, Intel Xeon).", "r²SCAN+rVV10 single points in our DFT code, with a search for lower electronic states, 2 runs (168 atoms): 890 to 2,006 s each on 16 vCPUs (AMD EPYC, Intel Xeon).", "r²SCAN relaxation of the unit cell in our DFT code, with starts or steps proposed by the learned potential PET-MAD, and its Berry phases (12 atoms): 61 s on 8 vCPUs (AMD EPYC).", "r²SCAN single points in our DFT code, with a search for lower electronic states, 2 runs (168 atoms): 510 to 1,282 s each on 16 vCPUs (AMD EPYC).", "PBEsol relaxation of the unit cell in our DFT code, with starts or steps proposed by the learned potential PET-MAD, and its Berry phases (12 atoms): 62 s on 8 vCPUs (AMD EPYC).", "PBEsol single points in our DFT code, with a search for lower electronic states, 2 runs (168 atoms): 117 to 845 s each on 16 vCPUs (AMD EPYC).", "LDA relaxation of the unit cell in our DFT code, with starts or steps proposed by the learned potential PET-MAD, and its Berry phases (12 atoms): 55 s on 8 vCPUs (AMD EPYC).", "LDA single points in our DFT code, with a search for lower electronic states, 2 runs (168 atoms): 130 to 968 s each on 16 vCPUs (AMD EPYC).", "HSE06 relaxation of the unit cell in our DFT code, with starts or steps proposed by the learned potential PET-MAD (12 atoms): 60 s on 8 vCPUs (AMD EPYC).", "HSE06 single points in our DFT code, with a search for lower electronic states (168 atoms): 93 s on one H200.", "HSE06 single points in our DFT code, with a search for lower electronic states (168 atoms): 9,757 s on 16 vCPUs (AMD EPYC)."]}